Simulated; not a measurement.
{"fragment": "SiH3SiH2", "formula": "Si2H5", "covered_by": "Cl*, 4 in the cell, or 4.0 a nm²", "face": "Rh(111)", "about": "Part of a network of reactions for the thermal atomic layer deposition of Rh on itself. The slab was cut from the crystal at rev-vdW-DF2's lattice (a = 3.811 Å), and is 6.6 Å thick, with its lowest 50% of atoms held. In rev-vdW-DF2's tests of this slab with Cl, CO and an adatom, a finer k-mesh than the energies' moved an energy of adsorption by up to 0.01 eV (0.6%), a wider cell (where the site was the same) by 0.04 eV (2.1%), and more held layers by 0.06 eV (3.0%), where the percentages are of those energies' mean size. The clean slab has no moment in rev-vdW-DF2, but r²SCAN+rVV10 has a magnetic state that is 3 meV an atom lower, which isn't used.", "method": "Plane-wave PAW DFT in our DFT code. rev-vdW-DF2 made the structures and vibrations, from starts that learned potentials proposed, and r²SCAN+rVV10, optB88-vdW and RPBE are single points on those structures. optB88-vdW is close kin to rev-vdW-DF2, so their agreement shows little. RPBE has no dispersion, so it binds large fragments too weakly, to the slab and to each other. A star marks what is adsorbed. Energies are electronic, with no zero-point energy unless they say so. PET-MAD ran with D3 dispersion. The slab is Rh64, with its lowest 32 atoms held, in a cell of 1.01 nm² by 22.5 Å, with a dipole correction. Its k-mesh is 2×2 shifted for structures and 3×3 shifted for energies, which are extrapolated from a Gaussian smearing of 0.2 eV. Each energy had a search for lower electronic states. rev-vdW-DF2's also tested for a magnet, and the other methods have spin only where it found one. In a bond or a structure the slab's atoms are marked (s) and the layer's (l), and z is from the slab's highest atom under the layer alone. Atoms count as bonded within 1.22 times the sum of their covalent radii plus 0.1 Å, and hollows of different stacking aren't told apart. Wavenumbers are with the slab held still, so by the reduced mass the stretch of a bond to one of its atoms is too low, by up to about half where that atom is much the lighter. The layer is held still too, so the stretch of a heavy atom's bond to one of its light atoms can be several times too low. The layer's copies are spectators, and whatever the equation names is added to them. Every structure has that same count, which stay whole on the slab but are arranged anew, and its energy is taken against the layer alone, as its own search arranged it, which needn't be the lowest way. What is added can squeeze the spectators into the rest of a small cell, which can cost more than on a wide face at this coverage. Only a metal atom that is added, bare or in a complex, may bond to spectators, and not if one of its ligands is their like. Any other bond to one counts as another species, and so as another step. Whether such a layer would form, or last at a process's temperature, isn't tested here.", "the_layer_alone_in_rev-vdW-DF2": {"copies_by_their_bonds": {"Cl to 3 Rh": 4}}, "known_errors": ["Against 9 binding energies of H, O and small molecules on Ru, Rh and Ir, derived from measurements, the mean absolute error was 0.33 eV (29% of the mean size) in rev-vdW-DF2, 0.49 (43%) in r²SCAN+rVV10, 0.33 (29%) in optB88-vdW and 0.29 (25%) in RPBE. In rev-vdW-DF2, all of them were too strong. RPBE's error is mostly that of NH₃ and two alkanes, which it binds too weakly or not at all. In rev-vdW-DF2, 7 differences between them of over 0.2 eV (0.61 on average) were 25% off, and 100% had the right sign. So rev-vdW-DF2 missed our pass mark (0.2 eV and 25%, with differences under 50% off and 85% right in sign). Trends between faces are barely tested. No measured case had a halogen, a precursor or a large ligand, or was on Mo or a compound.", "That check is of clean faces. Among spectators only two values were checked, water's binding among O on Ru and CO's barrier to burning among O on Rh (with 0.44 of a layer, against the measured 0.5), and the mean absolute error was 0.18 eV (20% of the mean size) in rev-vdW-DF2, 0.33 (37%) in r²SCAN+rVV10, 0.18 (21%) in optB88-vdW and 0.27 (30%) in RPBE. These are too few for a pass.", "A lower arrangement may exist. A fragment that is no step's reactant has seldom had such a start.", "Of 161 random states and tops on covered faces, a search twice as long from another seed found one lower by over 0.1 eV for 29 (18%), by 1.12 eV at most, and only a higher one for 25. It found one for 1 of the 2 that had none.", "In 14 random cases with no spin in the narrower cells, VASP's r²SCAN+rVV10 gave the saddles' heights over their two ends within 0.008 eV of this program's on average (1.0% of their mean size), and 0.04 eV at worst."], "search": "The learned potential PET-MAD relaxed 56 starts, and then 32 changes to the lowest. Some were set aside, as it broke up (37 starts); it bonded to a spectator (8 starts); a spectator rose out of contact with the slab (1 start). Another learned potential relaxed the lowest again. DFT relaxed 3 of the proposed structures.", "reaction": "2 SiH4(g) → SiH3SiH2* + 1.5 H2(g)", "its_energy_eV": {"covered": {"rev-vdW-DF2": -3.43, "r²SCAN+rVV10": -4.01, "optB88-vdW": -3.09, "RPBE": -2.02, "range": "1.99 eV, 63% of their mean size (0.92 eV without RPBE)", "signs": "agree"}}, "in_rev-vdW-DF2": {"bonded": "Si to 3 Rh (×2); H to 1 Rh (×3)", "bonds_to_the_slab_Å": {"Si1–Rh(s)": [2.28, 2.28, 2.35], "H2–Rh(s)": [1.62], "Si4–Rh(s)": [2.29, 2.32, 2.35], "H5–Rh(s)": [1.65], "H7–Rh(s)": [1.65]}, "own_bonds_Å": {"Si1–H3": 1.5, "Si1–Si4": 2.92, "Si4–H5": 1.78, "Si4–H6": 1.49, "Si4–H7": 1.76}, "bader_charge_e": 1.47, "bader_charges_e": {"Si1": 1.58, "H2": -0.16, "H3": -0.61, "Si4": 1.84, "H5": -0.29, "H6": -0.61, "H7": -0.29}, "work_function_eV": {"the_layer_alone": 5.21, "with_it": 5.01}, "wavenumbers_cm-1": "193 197 234 267 324 329 348 369 376 460 517 530 551 652 889 951 1728 1732 1845 2118 2135", "to_the_nearest_spectators_Å": ["H7–Cl(l) 2.51", "H5–Cl(l) 2.72", "Si1–Cl(l) 4.17"], "structure_Å": "Si1 0.00 0.00 1.74; H2 -1.80 0.67 1.65; H3 0.02 0.07 3.24; Si4 1.33 -2.60 1.78; H5 2.93 -1.81 1.71; H6 1.31 -2.61 3.27; H7 1.46 -4.35 1.66; Rh(s) -1.43 0.59 0.07; Rh(s) -0.05 -1.74 0.16; Rh(s) 1.37 0.61 0.03; Rh(s) 1.34 -4.12 0.03; Rh(s) 2.73 -1.77 0.07; Cl(l) 1.31 -6.83 1.98; Cl(l) 5.26 -0.42 1.91; Cl(l) -0.69 4.10 2.03"}, "notes": ["On the clean face it relaxed to SiHSiH* + 3 H*."], "doubts": ["Some of these results are doubtful; see the notes after them."], "notes_on_the_results": {"doubts": ["In rev-vdW-DF2 2 of 3 starts of SiH3SiH2* didn't stay as they were. The lowest of those became SiH2* + SiH* + 2 H*, 0.85 eV below the given state, which may be short-lived."]}, "run_times": ["a search for a fragment's layers with the learned potential PET-MAD (80 atoms): 1,320 s on 16 vCPUs (AMD EPYC).", "anneals by molecular dynamics, and relaxations with a learned potential, and not DFT (68 atoms): 90 s on one shared H100.", "relaxations with a learned potential, and not DFT, 2 runs (68 to 75 atoms): 1 s each on one shared H100.", "rev-vdW-DF2 relaxation of a slab in our DFT code, 7 runs (68 to 75 atoms): 31 to 116 s each on 16 vCPUs (AMD EPYC).", "rev-vdW-DF2 single point on a slab in our DFT code, with a search for lower electronic states, 3 runs (68 to 75 atoms): 21 to 275 s each on 16 vCPUs (AMD EPYC).", "a search for a fragment's poses with the learned potential PET-MAD (71 atoms): 243 s on 16 vCPUs (AMD EPYC).", "a search for a fragment's poses among spectators with the learned potential PET-MAD (75 atoms): 348 s on 16 vCPUs (Intel Xeon).", "r²SCAN+rVV10 single point on a slab in our DFT code, with a search for lower electronic states, 2 runs (68 to 75 atoms): 103 to 143 s each on 16 vCPUs (AMD EPYC).", "optB88-vdW single point on a slab in our DFT code, with a search for lower electronic states, 2 runs (68 to 75 atoms): 36 to 104 s each on 16 vCPUs (AMD EPYC, Intel Xeon).", "RPBE single point on a slab in our DFT code, with a search for lower electronic states, 2 runs (68 to 75 atoms): 30 to 32 s each on 16 vCPUs (AMD EPYC).", "rev-vdW-DF2 force constants of an adsorbate by finite differences in our DFT code, 2 runs (75 atoms): 289 to 418 s each on 16 vCPUs (AMD EPYC, Intel Xeon)."]}